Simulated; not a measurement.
{"formula": "CaSeO3", "space_group": "Pnma", "property": "spin–orbit splittings at the band edges", "method": {"name": "r²SCAN with spin–orbit coupling", "program": "dft", "known_error": "In our tests on 11 semiconductors with no atom heavier than tellurium, r²SCAN's split-off energies were typically 5% under the measured ones (in Carrier and Wei, arXiv:cond-mat/0403409), while its gaps are usually too narrow, and its spin splittings have had only one test against measurement (Sakano et al., arXiv:1205.3005)."}, "notes": ["The bands, and so the gap, were made self-consistent with spin–orbit coupling, with no atom moved.", "The crystal has an inversion, which with time reversal keeps every level twofold, so no band's spins are split.", "Coordinates of k are in the reciprocal axes of the conventional cell.", "The remaining notes are on the crystal's structure and ground state.", "The gap in r²SCAN is typically 20 to 30% too narrow, by our tests."], "caution": "The crystal's structure or ground state is in some doubt; see the notes after the results.", "values": {"r²SCAN_gap_without_the_coupling_eV": 4.66, "r²SCAN_gap_with_the_coupling_eV": 4.65, "valence_top_at": "Γ", "conduction_bottom_at": "zone-boundary point k = (0, 0.5, 0.5)", "valence_spin_splitting_meV": 0, "valence_spin_splitting_coefficient_α_eV_Å": 0, "conduction_spin_splitting_meV": 0, "conduction_spin_splitting_coefficient_α_eV_Å": 0}, "structure": {"cell": {"a": 6.44, "b": 8.346, "c": 5.362}, "sites": [["Ca", "4a", 0, 0, 0], ["Se", "4c", 0.0287, 0.25, 0.4834], ["O", "4c", 0.0794, 0.25, 0.796], ["O", "8d", 0.1724, 0.0923, 0.3731]], "relaxed_in": "r²SCAN", "starting_structure": "a calculated one from the Alexandria database"}, "ground_state": {"method": "r²SCAN", "program": "dft", "energy_above_hull_meV_per_atom": 22, "magnetic_order": "none"}, "notes_on_the_results": {"notes": ["Without the coupling, neither edge is a threefold level that lies clear of the other bands, so no split-off energy is given.", "The remaining notes are on the crystal's structure and ground state.", "The crystal lies 22 meV per atom above another structure of this formula, one from the Materials Project in space group P2_1/c."]}, "run_times": {"this_property": ["r²SCAN+SOC single point with band energies (20 atoms, 36 k-points, with a search for the band edges over many further k-points): 16 s on 16 vCPUs (AMD EPYC)."]}}